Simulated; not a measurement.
{"material": "amorphous SiO₂/largely crystalline HfO₂ with an oxide layer of 75% Mg and 25% Sr", "family": "dipole layers between amorphous silica and largely crystalline hafnia", "design": {"dopant": "Sr", "codopant": "Mg", "share": 75}, "added_cations_1e14_per_cm2": {"Mg": 5.44, "Sr": 1.81}, "method": "Learned potentials made this structure. NEP89 quenched the two films, and PET-MAD relaxed them, and then, with every mass set to 25 u, melted the middle of the stack at 5000 K, held it at 3200 K for 4.5 ps, cooled it to 1400 K in 9 ps and then to 100 K, and relaxed it. r²SCAN at 500 eV (PAW, Γ point, dipole correction) then relaxed it for up to 12 steps, towards 0.12 eV/Å. Atoms tagged 0 stayed where the potentials put them, and those tagged 2 moved as one body. The undoped stacks' and crystalline oxides' values were calculated beforehand in the DFT code, with the same PAW files. A threshold shift is the vacuum step of a blank, which is the same stack with a layer of HfO₂, less this stack's.", "check_against_measurements": "This method missed its check: for six elements, differences between mean shifts were 0.32 V off, where 0.25 was allowed and predicting no change gives 0.44. That supports a large change's direction, and not its size. The other quantities are unchecked. Measured with Sr alone, in other stacks: the most negative of five caps of unknown dose (Kirsch et al., Applied Physics Letters, 2008), whose shifts were 0.25 to 0.6 V in size (Sivasubramani et al., VLSI Symposium 2007).", "limits": "There is no silicon channel, gate metal or fixed charge, and the layer was put at the interface by hand. The potentials have no explicit long-range electrostatics. PET-MAD's energies favour large dipoles more than r²SCAN's do, so it probably exaggerates differences between layers. The slab's free faces can set its gap. The melt's height is fixed by an assumed volume for each oxide, which the added thickness mostly repeats.", "note": "This is one small glass. Its step scatters from glass to glass by 0.6 to 1.2 V, depending on the layer, so only the mean of many is a prediction. A state's shares are as the DFT code divides it among the atoms, and another division would give other shares.", "zero_of_the_shifts": "The blank only adds HfO₂ to HfO₂, which should shift nothing, yet its vacuum step lies 0.26 ± 0.05 V from that of the stack with no layer, for an unknown cause. So the zero of these shifts is unsure by about that much, and those from the blank were mostly more negative than the measured ones.", "threshold_shift_of_all_cells_V": {"mean": -0.595, "standard_error": 0.08, "cells": 128, "mean_from_the_stack_with_no_layer": -0.33}, "r2SCAN": {"vacuum_step_hafnia_less_silica_eV": -0.327, "slab_gap_eV": 4.185, "highest_filled_state_shares": {"O": 0.96, "Si": 0.0, "Hf": 0.04, "Mg": 0.0, "Sr": 0.0}, "lowest_empty_state_shares": {"O": 0.61, "Si": 0.08, "Hf": 0.23, "Mg": 0.05, "Sr": 0.03}, "threshold_shift_V": -1.088, "largest_force_left_eV_per_angstrom": 0.116, "dopants": {"Mg": {"effective_coordination_number": 3.94, "oxygen_bond_angstrom": 1.983, "share_of_its_oxygens_on_Si": 0.43, "share_of_its_oxygens_on_Hf": 0.74}, "Sr": {"effective_coordination_number": 5.32, "oxygen_bond_angstrom": 2.611, "share_of_its_oxygens_on_Si": 0.77, "share_of_its_oxygens_on_Hf": 0.38}}, "Si_O_Si_bridges": 40, "oxygens_on_one_Si": 16, "O_O_bonds": 0}, "structure_from_the_learned_potentials": {"cell_angstrom": [10.5, 10.5, 28.0], "elements": "O O O O O Si Si O Si Si Si O Si Si O O O Si O Si Si O O Si Si Si O O O O O Si O O O O O O O O Si O O O Si O O O O O O O O Si O O O Si Si O Si Si Si O Si O Si O O O O O Hf O O O Hf O Hf O O O O O O O Hf O O O Hf Hf O O O O Hf O O O O O O Hf Hf O Hf O Hf O O Hf O O Hf Hf O O Hf O Hf O Hf O Hf O Hf O O Hf O Hf O O Hf O O O O O O O Hf Hf O Mg O Mg O Sr O O Mg O O Mg O Sr Mg Mg", "tags": "1010110000001111001011010011000100110011101000010101110010110100101101102112222212121122122122212121111111122221112221122112111222121212212112111111111111111111", "positions_angstrom": [[1.073, 6.167, 15.086], [6.463, 9.793, 5.111], [9.281, 7.441, 9.996], [7.145, 3.904, 5.492], [3.166, 4.29, 17.347], [9.264, 0.817, 8.816], [5.062, 9.721, 5.949], [4.737, 3.018, 6.035], [2.286, 0.317, 6.028], [1.471, 7.931, 7.297], [6.609, 5.971, 8.384], [3.157, 4.156, 7.765], [2.002, 0.024, 17.587], [6.821, 6.305, 12.835], [1.128, 8.218, 8.89], [5.883, 4.983, 12.43], [5.326, 6.929, 8.009], [5.747, 4.28, 6.226], [1.682, 1.521, 18.093], [3.699, 2.698, 7.224], [10.456, 8.575, 9.966], [5.294, 2.995, 10.848], [3.79, 0.089, 5.392], [6.246, 3.378, 12.108], [8.681, 3.822, 6.06], [6.807, 9.943, 8.378], [9.788, 10.049, 9.678], [2.935, 9.405, 12.025], [4.597, 8.189, 5.839], [6.177, 4.528, 7.777], [0.676, 4.201, 8.404], [4.086, 2.277, 9.998], [8.748, 3.639, 7.679], [8.982, 10.395, 5.172], [7.073, 5.959, 14.418], [6.953, 6.039, 9.953], [1.889, 9.407, 6.74], [8.011, 6.479, 7.663], [9.672, 2.187, 9.675], [7.648, 0.821, 8.756], [2.214, 4.391, 9.073], [4.516, 2.015, 8.443], [10.489, 1.284, 13.006], [9.978, 0.842, 7.388], [9.97, 1.032, 5.772], [5.452, 10.163, 7.488], [8.366, 7.775, 5.349], [2.677, 3.104, 10.03], [2.732, 6.909, 7.045], [0.508, 8.675, 11.46], [0.962, 0.732, 5.164], [2.687, 1.45, 13.053], [3.819, 0.856, 10.706], [1.729, 8.404, 12.498], [9.45, 2.54, 5.412], [2.49, 1.681, 6.902], [5.068, 0.069, 12.855], [7.912, 9.303, 5.69], [3.603, 0.371, 12.242], [6.427, 9.202, 9.74], [9.066, 6.73, 6.404], [8.519, 6.124, 10.516], [4.341, 6.862, 6.7], [4.889, 5.607, 5.795], [1.274, 2.202, 13.458], [9.337, 5.275, 5.722], [9.744, 3.71, 8.954], [1.078, 3.733, 12.982], [0.046, 7.358, 6.734], [2.516, 5.739, 9.792], [9.257, 4.771, 10.067], [7.828, 9.237, 7.324], [9.537, 9.387, 21.349], [1.466, 7.068, 17.387], [3.456, 10.456, 16.838], [0.15, 0.637, 21.07], [6.868, 7.636, 22.44], [5.717, 2.387, 22.879], [4.278, 2.385, 21.36], [2.909, 9.378, 22.822], [1.274, 8.739, 13.988], [0.465, 5.887, 22.885], [0.976, 2.199, 15.082], [5.718, 5.89, 22.879], [1.857, 9.379, 18.719], [9.397, 2.33, 19.289], [6.869, 4.138, 22.445], [2.908, 5.882, 22.833], [0.898, 10.048, 16.434], [0.15, 4.135, 21.073], [9.534, 2.387, 21.352], [2.948, 7.701, 18.783], [2.872, 0.635, 20.874], [5.398, 4.135, 21.064], [2.909, 2.377, 22.838], [3.564, 5.238, 14.464], [9.536, 5.887, 21.348], [4.154, 2.738, 19.215], [0.465, 2.384, 22.889], [8.76, 4.743, 16.678], [6.719, 7.853, 17.233], [8.89, 0.775, 16.98], [6.481, 9.911, 15.432], [5.22, 4.246, 18.422], [2.86, 5.883, 16.168], [5.638, 4.708, 16.418], [0.444, 8.162, 15.674], [5.399, 7.633, 21.054], [4.28, 5.883, 21.359], [2.875, 7.623, 20.874], [8.156, 2.391, 22.817], [8.115, 9.316, 16.739], [6.951, 2.871, 18.515], [0.469, 4.235, 18.226], [1.617, 7.632, 22.459], [1.616, 4.132, 22.465], [8.125, 4.137, 20.86], [6.101, 7.624, 12.346], [7.202, 5.992, 16.506], [8.125, 0.641, 20.86], [6.866, 0.638, 22.443], [5.759, 2.714, 13.559], [9.975, 0.866, 15.264], [8.156, 9.388, 22.81], [2.115, 3.296, 18.744], [8.336, 1.87, 14.617], [7.902, 0.984, 18.782], [2.873, 4.125, 20.881], [0.466, 9.385, 22.886], [4.282, 9.383, 21.351], [6.433, 0.014, 17.885], [1.618, 0.633, 22.461], [9.349, 9.428, 15.06], [0.153, 7.638, 21.065], [8.656, 4.113, 18.703], [5.718, 9.387, 22.873], [8.157, 5.891, 22.812], [4.462, 8.976, 19.042], [8.127, 7.635, 20.858], [8.615, 9.367, 18.775], [9.329, 5.998, 19.245], [5.396, 0.637, 21.058], [6.694, 0.831, 14.01], [5.04, 9.339, 17.133], [3.92, 7.49, 16.826], [1.986, 5.393, 13.347], [4.145, 5.879, 19.233], [7.826, 7.428, 19.014], [7.678, 0.175, 12.458], [9.311, 4.154, 14.144], [7.813, 3.124, 11.973], [8.32, 6.117, 12.14], [5.262, 4.407, 14.507], [2.332, 6.945, 12.317], [6.932, 5.521, 18.517], [6.43, 9.44, 11.65], [9.207, 7.425, 16.61], [4.107, 7.165, 10.652], [8.96, 1.526, 11.824], [10.362, 5.966, 17.56]]}, "structure_after_r2SCAN": {"cell_angstrom": [10.5, 10.5, 28.0], "elements": "O O O O O Si Si O Si Si Si O Si Si O O O Si O Si Si O O Si Si Si O O O O O Si O O O O O O O O Si O O O Si O O O O O O O O Si O O O Si Si O Si Si Si O Si O Si O O O O O Hf O O O Hf O Hf O O O O O O O Hf O O O Hf Hf O O O O Hf O O O O O O Hf Hf O Hf O Hf O O Hf O O Hf Hf O O Hf O Hf O Hf O Hf O Hf O O Hf O Hf O O Hf O O O O O O O Hf Hf O Mg O Mg O Sr O O Mg O O Mg O Sr Mg Mg", "tags": "1010110000001111001011010011000100110011101000010101110010110100101101102112222212121122122122212121111111122221112221122112111222121212212112111111111111111111", "positions_angstrom": [[0.937, 6.16, 14.976], [6.463, 9.793, 5.111], [9.295, 7.439, 9.986], [7.145, 3.904, 5.492], [3.064, 4.347, 17.251], [9.256, 0.822, 8.812], [5.062, 9.721, 5.949], [4.737, 3.018, 6.035], [2.286, 0.317, 6.028], [1.471, 7.931, 7.297], [6.609, 5.971, 8.384], [3.157, 4.156, 7.765], [1.919, 0.082, 17.488], [6.788, 6.335, 12.778], [1.13, 8.224, 8.884], [5.832, 5.046, 12.327], [5.326, 6.929, 8.009], [5.747, 4.28, 6.226], [1.568, 1.581, 17.961], [3.699, 2.698, 7.224], [10.453, 8.586, 9.953], [5.253, 3.017, 10.814], [3.79, 0.089, 5.392], [6.211, 3.437, 12.05], [8.681, 3.822, 6.06], [6.807, 9.943, 8.378], [9.772, 10.038, 9.637], [2.944, 9.42, 12.006], [4.597, 8.189, 5.839], [6.177, 4.528, 7.777], [0.676, 4.201, 8.404], [4.056, 2.281, 9.984], [8.748, 3.639, 7.679], [8.982, 10.395, 5.172], [6.992, 5.974, 14.353], [6.965, 6.039, 9.942], [1.889, 9.407, 6.74], [8.011, 6.479, 7.663], [9.667, 2.194, 9.664], [7.641, 0.829, 8.735], [2.208, 4.396, 9.066], [4.516, 2.015, 8.443], [10.497, 1.254, 12.933], [9.978, 0.842, 7.388], [9.97, 1.032, 5.772], [5.452, 10.163, 7.488], [8.366, 7.775, 5.349], [2.648, 3.104, 10.011], [2.732, 6.909, 7.045], [0.496, 8.73, 11.443], [0.962, 0.732, 5.164], [2.67, 1.488, 13.007], [3.777, 0.857, 10.664], [1.722, 8.439, 12.466], [9.45, 2.54, 5.412], [2.49, 1.681, 6.902], [5.052, 0.142, 12.808], [7.912, 9.303, 5.69], [3.58, 0.401, 12.209], [6.422, 9.196, 9.728], [9.066, 6.73, 6.404], [8.526, 6.13, 10.506], [4.341, 6.862, 6.7], [4.889, 5.607, 5.795], [1.24, 2.226, 13.378], [9.337, 5.275, 5.722], [9.745, 3.714, 8.952], [1.026, 3.741, 12.862], [0.046, 7.358, 6.734], [2.529, 5.75, 9.763], [9.272, 4.782, 10.062], [7.828, 9.237, 7.324], [9.412, 9.458, 21.233], [1.368, 7.139, 17.259], [3.362, 10.516, 16.723], [0.025, 0.708, 20.954], [6.743, 7.708, 22.324], [5.592, 2.458, 22.763], [4.153, 2.456, 21.244], [2.784, 9.45, 22.706], [1.281, 8.768, 13.957], [0.34, 5.959, 22.769], [0.921, 2.272, 14.996], [5.593, 5.962, 22.763], [1.778, 9.443, 18.623], [9.292, 2.394, 19.17], [6.744, 4.209, 22.329], [2.783, 5.953, 22.717], [0.811, 10.086, 16.346], [0.025, 4.207, 20.957], [9.409, 2.459, 21.236], [2.857, 7.762, 18.67], [2.747, 0.707, 20.758], [5.272, 4.206, 20.948], [2.784, 2.449, 22.722], [3.476, 5.273, 14.375], [9.411, 5.959, 21.232], [4.035, 2.798, 19.102], [0.34, 2.456, 22.773], [8.65, 4.797, 16.587], [6.615, 7.921, 17.112], [8.8, 0.829, 16.863], [6.421, 9.984, 15.314], [5.11, 4.299, 18.327], [2.754, 5.925, 16.067], [5.533, 4.768, 16.333], [0.353, 8.195, 15.589], [5.274, 7.705, 20.938], [4.155, 5.954, 21.243], [2.75, 7.694, 20.758], [8.031, 2.462, 22.701], [8.028, 9.377, 16.623], [6.846, 2.932, 18.39], [0.38, 4.301, 18.099], [1.492, 7.704, 22.343], [1.49, 4.203, 22.349], [8.0, 4.208, 20.744], [6.087, 7.671, 12.312], [7.092, 6.05, 16.434], [8.0, 0.712, 20.744], [6.741, 0.709, 22.327], [5.726, 2.789, 13.503], [9.948, 0.901, 15.19], [8.031, 9.459, 22.694], [2.003, 3.348, 18.645], [8.332, 1.949, 14.506], [7.807, 1.043, 18.662], [2.748, 4.196, 20.765], [0.341, 9.456, 22.77], [4.157, 9.455, 21.235], [6.349, 0.07, 17.755], [1.492, 0.704, 22.345], [9.289, 9.483, 14.95], [0.028, 7.709, 20.949], [8.546, 4.173, 18.607], [5.592, 9.458, 22.757], [8.032, 5.962, 22.696], [4.369, 9.03, 18.908], [8.002, 7.706, 20.742], [8.52, 9.426, 18.657], [9.226, 6.069, 19.128], [5.27, 0.708, 20.942], [6.677, 0.915, 13.943], [4.948, 9.393, 17.014], [3.822, 7.54, 16.691], [1.915, 5.409, 13.247], [4.031, 5.947, 19.119], [7.731, 7.499, 18.904], [7.655, 0.246, 12.399], [9.335, 4.243, 14.191], [7.773, 3.19, 11.904], [8.308, 6.145, 12.126], [5.177, 4.456, 14.438], [2.294, 6.974, 12.252], [6.822, 5.59, 18.425], [6.423, 9.483, 11.633], [9.097, 7.462, 16.492], [4.103, 7.196, 10.65], [8.936, 1.607, 11.839], [10.263, 6.019, 17.45]]}, "run_times": ["melt and quench of 2 cells with the learned potential PET-MAD, 64 runs (160 atoms): 2,382 to 5,599 s each on 4 vCPUs (AMD EPYC, Intel Xeon).", "r²SCAN relaxation, 128 runs (160 atoms): 110 to 929 s each on 16 vCPUs (AMD EPYC, Intel Xeon).", "HSE06 single point, 4 runs (160 atoms): 426 to 671 s each on 16 vCPUs (AMD EPYC)."]}